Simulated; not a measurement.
{"formula": "KRh2As2", "space_group": "I4/mmm", "property": "phonon-limited electrical resistivity", "method": {"name": "Harmonic phonons and their coupling to the electrons by linear response in r²SCAN, without spin–orbit coupling, and then the Boltzmann equation, whose result our own script scales to the converged plasma energy", "program": "dft", "known_error": "In our tests it gave 0.35 to 1.6 times the measured resistivities of 37 compounds, and typically 0.85 times."}, "notes": ["The mesh of phonons stands for a supercell 11 Å wide. The electrons' smearing of 0.4 eV, with which the phonons were calculated, can hide a weak charge-density wave. For the sums over the Fermi surface, the phonons and their coupling were interpolated onto a much denser mesh.", "The resistivity that is given without an axis is the inverse of the conductivity's mean over directions, the mean free path is a mean too, and the plasma energy a root mean square.", "In our tests on 20 superconductors, λ in r²SCAN was typically 1.5 times the value inferred from experiment."], "structure": {"cell": {"a": 3.997, "c": 13.425}, "sites": [["K", "2a", 0, 0, 0], ["Rh", "4d", 0, 0.5, 0.25], ["As", "4e", 0, 0, 0.3524]], "relaxed_in": "r²SCAN", "starting_structure": "a calculated one from the Materials Project"}, "values": {"resistivity_300K_microohm_cm": 24, "resistivity_by_axis_300K_microohm_cm": {"a": 17, "c": 140}, "resistivity_rise_300K_percent_per_K": 0.36, "resistivity_77K_microohm_cm": 3.9, "resistivity_of_8nm_wire_along_best_of_three_axes_300K_microohm_cm": 33, "current_weighted_mean_free_path_300K_nm": 11, "drude_lifetime_300K_fs": 18, "electronic_thermal_conductivity_by_wiedemann_franz_300K_W_per_m_K": 31, "plasma_energy_eV": 3.4, "plasma_energy_by_axis_eV": {"a": 4.0, "c": 1.5}, "root_mean_square_fermi_speed_1e6_m_per_s": 0.57, "states_of_both_spins_at_fermi_level_per_eV_per_atom": 0.29, "electron_phonon_coupling_lambda": 0.25, "transport_electron_phonon_coupling": 0.25, "phonon_energy_below_which_half_of_the_transport_coupling_lies_meV": 16, "phonon_energy_below_which_half_of_the_resistivity_at_77K_lies_meV": 14}, "ground_state": {"method": "r²SCAN", "program": "dft", "energy_above_hull_meV_per_atom": 0, "magnetic_order": "none"}, "notes_on_the_results": {"notes": ["In μΩ cm, the resistivity is 1207 times the transport coupling, λ_tr, over the square of the plasma energy in eV, times 0.96 for how fully 300 K excites the phonons, and times 0.97 for the rest: the current favours the states that scatter least, and the bands change within kT of the Fermi level. The rise with temperature and the value at 77 K are by Ziman's formula, which at 77 K lay 10 to 80% above the full Boltzmann equation in our tests.", "The wire is a square one along a, the best of three directions at right angles, whose walls scatter every electron diffusely. Wires in other directions may differ: in our two tests on cubic metals, they gave up to 7% more in NiAl, and about twice as much in ReO₃.", "The mean free path isn't scaled to the converged plasma energy, and its convergence with the mesh for the Fermi surface wasn't checked. With an eighth of the points on the mesh for the Fermi surface, the resistivity comes out 2% higher, and the wire's differs by 1%. The full mesh's density of states is within 3% of the converged one. The phonons' own mesh wasn't refined. At q = (0.5, 0, 0.5) in the reciprocal axes of the cell that is given, where a distortion would double the primitive cell, the phonons are merely interpolated, so an instability there could be missed."]}, "run_times": {"this_property": ["r²SCAN single point, 2 runs (5 atoms): 5 s (100 k-points) and 10 s (800 k-points) on 4 vCPUs (Intel Xeon).", "r²SCAN relaxation (5 atoms, 400 k-points, 2 steps): 9 s on 4 vCPUs (Intel Xeon).", "r²SCAN DFPT electron–phonon coupling with its ground state, Boltzmann resistivity and Eliashberg equations (5 atoms, 432 k-points, 16-point q-mesh, 8,192-point fine k- and q-mesh): 27 min on 60 vCPUs (Intel Xeon).", "Together these used 27 vCPU-hours."]}}